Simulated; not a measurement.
{"material": "amorphous B₈₀H₂₀ at 1.748 g/cm³", "family": "covalent amorphous films", "design": {"base": "B", "second": "H", "second_percent": 20, "third": null, "third_percent": 0, "fourth": null, "fourth_percent": 0, "packing": 79}, "nominal_atomic_percent": {"B": 80.0, "H": 20.0}, "method": "One cell of this glass, which learned potentials quenched from the melt and DFT then relaxed. One cell's values scatter about the glass's. Springs hindered gas molecules from forming while it was hot, and where there is Si they also hinder any O from bonding to C or H. The density is an input. So fast a quench leaves far more dangling bonds than a real film has, and the composition may really crystallise or unmix. VASP then calculated the cells in r²SCAN+rVV10 at one k-point, without spin. A cell counts as relaxed if no force is over 0.15 eV/Å. A learned potential proposes how the ions follow a strain or a field, and directions in which it slides are pinned. That can leave one cell's modulus a fifth too high. The moduli are Voigt's averages, an upper bound. Neighbours are counted within 0.4 Å of the sum of their covalent radii but not across four-membered rings, and their means are over the atoms other than hydrogen. The mean bond length averages each kind of bond's median, and leaves out bonds to hydrogen. The formation energy is from the elements' crystals and molecules, whose runs had their own cutoff and k-meshes, with no correction. The electrons' responses are plain r²SCAN's. The spectrum is of independent electrons on a finer mesh, with the empty bands raised by HSE06's shift. The index is at 633 nm, from ε∞ in a finite field, with that spectrum's dispersion. A defect's absorption can pull a cell's index below √ε∞.", "check_against_measurements": {"summary": "Against measurements on deposited films, at their measured densities, this method's mean error, and its root-mean-square error in a change, were: Young's modulus 15% high and 31% (9 cases, and 4 with no value); index 31% high and 76% (10 cases, and 7 with no value); dielectric constant κ 4% low and 23% (13 cases, and 1 with no value). Over amorphous materials of all sorts, they were 1% high and 2% for 50 bond lengths, and 1% high and 13% for 53 coordination numbers. The index did no better than predicting no change. No formation energy or thermal conductivity was compared.", "properties": {"Young's modulus": {"bar": "missed, with an error in a change of 31%, against a bar of 22% and 143% for predicting no change", "least_change_taken_as_resolved": "37%"}, "dielectric constant κ": {"bar": "missed, with an error in a change of 23%, against a bar of 15% and 40% for predicting no change", "least_change_taken_as_resolved": "27%"}, "mean bond length": {"bar": "missed, with an error in a change of 2.7% among films, against a bar of 2% and 22% for predicting no change", "least_change_taken_as_resolved": "4%"}, "mean coordination number": {"bar": "missed, with an error in a change of 13% (15% among films), against a bar of 10% and 69% for predicting no change", "least_change_taken_as_resolved": "17%"}}, "failed": {"refractive index": "an error in a change of 76%, against a bar of 3.5% and 18% for predicting no change"}}, "caution": "Some of these results are doubtful; see the notes after them.", "atoms_in_the_cell": {"B": 93, "H": 23}, "density_g_per_cm3": 1.748, "youngs_modulus_gpa": 178.804, "mean_coordination": 6.0, "mean_bond_length_angstrom": 1.79, "formation_energy_ev_per_atom": 0.096, "pressure_gpa": -1.008, "bulk_modulus_gpa": 99.554, "shear_modulus_gpa": 74.461, "failures": [], "structure_from_the_learned_potential": {"cubic_cell_side_angstrom": 9.923, "positions_angstrom": {"B": [[2.057, 9.677, 1.075], [3.665, 3.586, 5.148], [3.891, 7.595, 7.418], [7.827, 4.103, 6.614], [5.236, 2.619, 5.201], [2.555, 8.694, 7.893], [1.76, 5.576, 1.106], [9.605, 1.833, 4.232], [1.078, 6.802, 3.949], [0.627, 8.745, 1.344], [6.921, 1.469, 2.902], [4.7, 3.377, 3.64], [4.065, 5.852, 7.541], [3.225, 0.522, 0.305], [0.99, 2.764, 9.735], [7.523, 9.739, 0.392], [3.483, 1.973, 7.821], [0.289, 3.827, 6.321], [2.408, 2.366, 4.904], [2.831, 6.792, 8.697], [3.144, 4.983, 6.114], [8.136, 3.75, 0.556], [3.726, 3.581, 0.473], [8.867, 0.9, 0.586], [2.586, 7.71, 4.385], [8.936, 1.409, 7.225], [9.789, 0.251, 1.939], [9.29, 7.584, 1.107], [7.87, 1.268, 5.874], [4.39, 1.003, 9.048], [7.916, 2.308, 4.399], [0.941, 5.692, 2.63], [2.817, 0.441, 8.485], [8.943, 3.185, 1.964], [5.357, 1.686, 3.71], [9.645, 7.998, 4.259], [6.876, 2.812, 5.71], [3.765, 2.05, 6.074], [7.756, 4.03, 4.826], [8.175, 8.215, 9.73], [0.849, 6.809, 6.732], [0.379, 0.041, 0.197], [1.143, 7.672, 8.407], [0.384, 9.323, 5.43], [1.166, 8.523, 6.773], [8.509, 1.805, 2.877], [2.929, 3.284, 3.448], [8.893, 9.711, 9.201], [0.03, 8.325, 9.548], [4.469, 2.759, 9.112], [2.825, 3.475, 8.827], [2.54, 1.406, 3.429], [9.465, 7.92, 6.093], [1.268, 5.918, 8.223], [5.599, 1.82, 1.958], [1.845, 4.195, 2.41], [2.157, 9.233, 5.348], [7.554, 2.427, 7.255], [9.571, 3.604, 4.481], [9.726, 6.463, 5.203], [0.782, 2.448, 5.337], [2.671, 7.838, 6.19], [2.048, 6.277, 5.435], [0.535, 2.187, 7.044], [3.043, 0.727, 5.035], [1.761, 1.957, 8.242], [3.948, 2.076, 2.591], [9.099, 3.176, 7.636], [8.691, 4.92, 1.85], [0.79, 2.834, 1.694], [4.766, 0.864, 5.167], [7.688, 8.354, 1.527], [3.906, 6.572, 5.955], [0.697, 5.074, 9.616], [2.984, 6.592, 0.477], [0.119, 4.131, 2.881], [4.059, 0.501, 3.556], [9.407, 3.693, 9.191], [1.25, 8.715, 3.96], [1.443, 9.836, 2.711], [8.909, 5.179, 0.056], [1.995, 3.897, 0.645], [9.063, 4.918, 5.438], [0.032, 6.029, 1.135], [9.109, 8.592, 2.601], [9.774, 0.981, 5.78], [9.303, 2.487, 0.469], [1.426, 5.057, 6.671], [2.657, 4.903, 7.898], [8.061, 0.157, 2.059], [4.392, 1.886, 0.769], [0.802, 1.479, 2.774], [1.669, 0.966, 9.669]], "H": [[5.111, 5.452, 7.941], [6.795, 2.25, 8.142], [4.265, 9.417, 2.969], [6.472, 0.202, 0.042], [5.325, 0.38, 8.692], [5.334, 4.23, 3.096], [4.797, 6.708, 5.186], [5.374, 9.919, 5.699], [8.259, 5.87, 9.274], [4.875, 8.242, 7.593], [8.509, 8.057, 6.782], [3.536, 7.633, 3.689], [6.984, 3.534, 0.352], [7.333, 4.979, 7.252], [4.339, 4.514, 0.899], [5.417, 3.379, 8.762], [7.528, 7.526, 9.019], [7.328, 0.232, 5.711], [7.846, 5.509, 2.431], [6.765, 7.733, 1.942], [7.141, 4.756, 4.115], [8.811, 0.293, 8.001], [3.851, 7.076, 1.118]]}}, "structure_relaxed_by_dft": {"cubic_cell_side_angstrom": 9.923, "positions_angstrom": {"B": [[2.019, 9.821, 1.051], [3.602, 3.681, 5.174], [3.932, 7.621, 7.508], [7.842, 4.096, 6.595], [5.156, 2.753, 5.245], [2.547, 8.721, 7.884], [1.789, 5.558, 1.17], [9.251, 1.886, 4.474], [1.145, 6.833, 4.022], [0.551, 8.682, 1.323], [6.957, 1.531, 2.816], [4.683, 3.571, 3.686], [4.054, 5.864, 7.574], [3.268, 0.428, 0.207], [0.931, 2.904, 9.712], [7.532, 9.731, 0.407], [3.473, 1.991, 7.772], [0.294, 3.862, 6.31], [2.353, 2.42, 4.827], [2.849, 6.728, 8.744], [3.137, 5.035, 6.167], [8.069, 3.631, 0.513], [3.718, 3.493, 0.487], [8.89, 0.862, 0.559], [2.685, 7.704, 4.471], [8.929, 1.416, 7.217], [9.789, 0.298, 1.965], [9.243, 7.491, 1.197], [7.915, 1.257, 5.803], [4.4, 1.003, 8.963], [7.566, 2.248, 4.308], [1.072, 5.739, 2.715], [2.81, 0.472, 8.433], [8.953, 3.111, 1.979], [5.431, 1.9, 3.704], [9.677, 8.029, 4.283], [6.776, 2.855, 5.717], [3.7, 2.097, 6.035], [7.764, 3.985, 4.787], [8.123, 8.145, 9.791], [0.753, 6.74, 6.837], [0.37, 9.88, 0.158], [1.139, 7.625, 8.431], [0.441, 9.306, 5.457], [1.216, 8.414, 6.754], [8.563, 1.76, 2.956], [2.949, 3.387, 3.463], [8.88, 9.621, 9.198], [0.002, 8.233, 9.582], [4.517, 2.74, 9.07], [2.883, 3.449, 8.79], [2.642, 1.561, 3.357], [9.486, 7.925, 6.144], [1.259, 5.858, 8.318], [5.533, 1.688, 1.973], [1.871, 4.219, 2.42], [2.241, 9.276, 5.315], [7.54, 2.394, 7.201], [9.628, 3.624, 4.547], [9.747, 6.465, 5.237], [0.738, 2.447, 5.285], [2.857, 7.974, 6.215], [2.009, 6.374, 5.556], [0.529, 2.205, 7.044], [3.066, 0.799, 4.943], [1.748, 1.991, 8.249], [3.976, 2.257, 2.49], [9.055, 3.147, 7.623], [8.437, 4.771, 1.768], [0.848, 2.815, 1.589], [4.777, 0.994, 5.128], [7.673, 8.374, 1.59], [3.939, 6.615, 5.979], [0.629, 4.988, 9.665], [3.029, 6.563, 0.516], [0.018, 4.295, 2.698], [4.14, 0.634, 3.499], [9.32, 3.663, 9.181], [1.308, 8.661, 3.99], [1.368, 9.623, 2.64], [8.815, 5.124, 0.065], [1.986, 3.911, 0.636], [9.056, 4.922, 5.4], [9.823, 5.852, 1.329], [9.09, 8.591, 2.652], [9.814, 0.96, 5.801], [9.294, 2.443, 0.437], [1.414, 5.08, 6.726], [2.679, 4.905, 7.928], [8.07, 0.187, 2.07], [4.417, 1.816, 0.708], [1.342, 1.285, 2.231], [1.629, 0.966, 9.642]], "H": [[5.123, 5.467, 7.91], [6.772, 2.165, 8.068], [4.359, 9.549, 2.904], [6.484, 0.182, 0.04], [5.319, 0.324, 8.653], [5.307, 4.455, 3.198], [4.874, 6.699, 5.256], [5.457, 0.179, 5.654], [8.206, 5.855, 9.3], [4.94, 8.22, 7.717], [8.532, 8.124, 6.824], [3.591, 7.579, 3.726], [6.94, 3.331, 0.31], [7.284, 4.957, 7.203], [4.375, 4.385, 0.936], [5.484, 3.327, 8.733], [7.4, 7.508, 9.105], [7.404, 0.196, 5.657], [7.584, 5.337, 2.359], [6.712, 7.821, 2.025], [7.23, 4.762, 4.071], [8.779, 0.232, 7.997], [3.946, 6.968, 1.174]]}}, "notes_on_the_results": {"known_limit": "A later test found that the cells of amorphous B₈₀H₂₀ at 1.748 g/cm³ (a packing of 79) have partly unmixed. On average, B is 95% of the atoms in a cell's richer half and 61% in the other, where a random mix would give about 86% and 74%. The means over the cells may therefore depend on their size, and needn't be a uniform film's. "}, "run_times": ["melt and quenches on learned NEPs in LAMMPS, and an anneal on PET-MAD-S 1.6, 6 runs (114 to 116 atoms): 6,352 to 8,130 s each on 4 vCPUs (AMD EPYC).", "r²SCAN+rVV10 relaxation in VASP, 6 runs (114 to 116 atoms): 418 to 816 s each on 16 vCPUs (AMD EPYC, Intel Xeon).", "r²SCAN response to a field in VASP, 3 runs (114 to 116 atoms): 447 to 740 s each on 16 vCPUs (AMD EPYC, Intel Xeon).", "r²SCAN+rVV10 force constants in VASP, 3 runs (114 to 116 atoms): 495 to 791 s each on 16 vCPUs (AMD EPYC).", "r²SCAN+rVV10 elastic constants in VASP, 6 runs (114 to 116 atoms): 442 to 1,382 s each on 16 vCPUs (AMD EPYC, Intel Xeon).", "HSE06 levels in VASP, 4 runs (114 to 116 atoms): 47 to 58 s each on 16 vCPUs (AMD EPYC, Intel Xeon).", "r²SCAN optical spectrum in VASP, 4 runs (114 to 116 atoms): 200 to 359 s each on 16 vCPUs (AMD EPYC, Intel Xeon).", "r²SCAN response to a field in VASP, with no result: 58 s on 16 vCPUs (Intel Xeon)."]}